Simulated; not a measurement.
{"formula": "Rb2HfI4Br2", "space_group": "I4/mmm", "property": "effective masses", "method": {"name": "r²SCAN+rVV10 without spin–orbit coupling or phonons, as the bare bands' conductivity masses, averaged over each edge's carriers at 300 K", "program": "The DFT code and BoltzTraP2 26.3.1", "known_error": "In our tests against HSE06 with spin–orbit coupling, r²SCAN's mean masses were 8% off for the electrons of 12 semiconductors and 13% off for the holes of nine, which were mostly too light."}, "notes": ["A carrier's mass is the harmonic mean over directions.", "The distance to the next band is the least at one k-point, among the states within 0.1 eV of the edge.", "Spin–orbit coupling on its heavy atoms can change the masses markedly.", "Values are capped at 50 mₑ. A heavier mass is only rough, and the interpolation's noise can make it far too light.", "The remaining notes are on the crystal's structure and ground state.", "The gap of a halide in r²SCAN+rVV10 is typically 25 to 35% too narrow, by our tests.", "With spin–orbit coupling a gap in r²SCAN+rVV10 is usually too narrow, so it needn't be nearer the real one than the gap without."], "structure": {"cell": {"a": 8.149, "c": 10.539}, "sites": [["Rb", "4d", 0, 0.5, 0.25], ["Hf", "2a", 0, 0, 0], ["I", "8h", 0.2479, 0.2479, 0], ["Br", "4e", 0, 0, 0.2443]], "relaxed_in": "r²SCAN+rVV10", "starting_structure": "a calculated one, made by putting other elements into a structure from the Materials Project or the Crystallography Open Database and relaxing it with the learned potential PET-OMat"}, "values": {"electron_mass_mₑ": 1.1, "electron_masses_by_direction_mₑ": {"in the ab plane": 0.77, "along c": "over 50"}, "electron_density_of_states_mass_mₑ": 3.1, "effective_density_of_conduction_states_at_300_K_per_cm3": 1.4e+20, "conduction_bottom_at": "Γ", "distance_to_the_next_conduction_band_eV": 0.19, "hole_mass_mₑ": 0.92, "hole_masses_by_direction_mₑ": {"in the ab plane": 0.62, "along c": 23}, "hole_density_of_states_mass_mₑ": 1.7, "effective_density_of_valence_states_at_300_K_per_cm3": 5.4e+19, "valence_top_at": "Γ", "distance_to_the_next_valence_band_eV": 0.16}, "ground_state": {"method": "r²SCAN+rVV10", "program": "dft", "energy_above_hull_meV_per_atom": 8, "magnetic_order": "none"}, "notes_on_the_results": {"notes": ["Electrons, whose edge lies at Γ: 0.77 mₑ in the ab plane and 1100 along c, with a harmonic mean of 1.15. Their density-of-states mass, with all bands and valleys, is 3.08 mₑ. At the edge's own wavevector, the next band lies 0.29 eV higher. Among the states within 0.1 eV of the edge, that vertical distance falls to about 0.19 eV.", "The remaining notes are on the crystal's structure and ground state.", "The crystal's relaxation began in space group I4/m with 9 atoms in the primitive cell, and ended within 0.03 Å of the higher symmetry of space group I4/mmm."]}, "run_times": {"this_property": ["r²SCAN+rVV10 single point with band energies, 2 runs (9 atoms, 3×3×3 k-mesh): 6 s (bands at 1 k-point) and 14 s (bands at 26 k-points) on 4 vCPUs (Intel Xeon).", "r²SCAN+rVV10 single point with band energies, 4 runs (9 atoms, 3×3×3 k-mesh): from 19 s (bands at 320 k-points) to 28 s (bands at 152 k-points) on 16 vCPUs (Intel Xeon), summing to 91 s.", "BoltzTraP2, band interpolation and Boltzmann transport (9 atoms, 8 bands, 419 irreducible k-points): 5 s on 4 vCPUs (AMD EPYC).", "Together these used 26 vCPU-minutes."]}}